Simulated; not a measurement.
{"property": "binding energies and charge levels of a defect pair", "host": "hexagonal La₂O₃", "formula": "La2O3", "space_group": "P-3m1", "defect": "N on a site of O next to Sr on a site of La", "symbol": "N_O–Sr_La", "method": "The defects' values and the gaps are calculated by DFT, and not measured. The main ones are the hybrid HSE06's, with PBE0's and r²SCAN's beside them where those were obtained. The program is the DFT code, a plane-wave PAW code, at 420 eV, with one mean-value k-point in each supercell. In every functional the cell is held at r²SCAN's lattice, and the host's sites and the distances between them are r²SCAN's. At each charge r²SCAN relaxed many starts in the small cell (sites, bonds made or broken, spins and random moves), and the best of those in the main cell. HSE06 then relaxed the best few at the charges that might be stable, with further starts where a carrier might settle on one atom. PBE0, whose gap is wider, relaxed HSE06's lowest states again. Charged cells have Kumagai and Oba's correction (Phys. Rev. B 89, 195205), by our own code, with the static permittivity. Band edges are the perfect crystal's in the same functional, a hybrid's from a coarse mesh plus r²SCAN's change to a fine one, and they aren't shifted to the measured gap. As a check of the size, r²SCAN's lowest structures were relaxed again in the large cell. There is no spin–orbit coupling, dispersion term or vibrational energy. Each run's spin is collinear and fixed. Open shells with no net spin were tried only on dangling bonds in a covalent crystal, or where some moments had turned over by themselves. Holes on separate anions were mostly tried only with parallel spins, so their net spin is undecided.", "known_error": "Against 60 measured levels of pairs, most of them in Si and none a deep one in an oxide, this method's HSE06 missed by 0.09 eV on average and by at most 0.42, so close levels or spins may be in the wrong order, and 14 of the 60 came out metastable or at or beyond a band's edge. Against 18 measured binding energies HSE06 missed by 0.21 eV on average and by at most 0.74, nearly always binding too strongly. Other functionals' values weren't checked against measurements. Levels in wide-gap oxides and nitrides are probably less sure, since they move with the share of exact exchange. The large cell moved about 95% of r²SCAN's levels and bindings by 0.09 eV or less, though it tends to move a layered host's further. Searching 61 defects again, with three times the random moves, found a lower state in HSE06 for 5 of them, by 0.2 to 0.5 eV, and at 7 of 183 stable charges.", "definitions": "The two parts are nearest neighbours of their kinds of site, and an interstitial lies beside its partner or on an atom beside it. A binding energy is the separate parts' energy less the pair's, so it's positive where they attract. At a fixed charge the parts share it in the cheapest way that their counted states allow, which may leave a hole (h⁺) or an electron (e⁻) to the crystal. At a given Fermi level each has its own stable charge, and electrons come and go at that level. A neutral defect is the lowest of its neutral state and its charged ones with their carriers given to the crystal, at the band's edge or self-trapped. Each charge has the lowest sites, shape and spin that were found for it, so a level may join states on unlike sites. Levels are thermodynamic. Stable charges, structures and unlabelled values are HSE06's. A level at or just beyond an edge is of a localised state, and may lie inside the real gap, above all where HSE06's is too narrow. Another functional's values are for the same charges, from its own valence band, and may lie outside its own gap. They're left out where no such state was obtained in it, or its lowest isn't counted. A state isn't counted if a carrier has over 30% of its weight spread on the far half of the atoms, so shallow, hydrogen-like levels are missing, and such a donor or acceptor shows as charged across the gap. Nor is one in which the host breaks down at an extreme charge, by joining its anions with more holes than the parts bring or by further atoms leaving their sites, though most that have a milder charge's shape do count, as do most pairs with v_O at +2. Such states weren't searched in full. A state's energy is its cell's less the perfect cell's, with its electrons exchanged at the valence band's top and no reservoir for its atoms. Its nearest atoms are in Å from its middle. An atom's moment is the spin in its share of the cell, which can be a neighbour's dangling bond's. A small v is a vacancy.", "notes_with_values_in_HSE06_unless_they_name_another_method": ["Some of these results are doubtful; see the notes after them."], "band_gap_eV": {"HSE06": 5.31, "PBE0": 6.05, "r2SCAN": 4.23}, "binding_energies": {"at_fixed_charge": [{"reaction": "N_O(+7) + Sr_La(-1) → N_O–Sr_La(+6)", "doubt": "Undecided, since in HSE06 it would move by -0.9 eV with the rearranged states that aren't counted.", "binding_eV": {"HSE06": 1.04, "PBE0": 1.07, "r2SCAN": 1.43, "r2SCAN_in_the_large_cell": 2.06}}, {"reaction": "N_O(+5) + Sr_La(-1) → N_O–Sr_La(+4)", "binding_eV": {"HSE06": 1.25, "PBE0": 1.27, "r2SCAN": 1.3, "r2SCAN_in_the_large_cell": 1.3}}, {"reaction": "N_O(+4) + Sr_La(-1) → N_O–Sr_La(+3)", "binding_eV": {"HSE06": 0.84, "PBE0": 0.85, "r2SCAN": 0.88, "r2SCAN_in_the_large_cell": 1.06}}, {"reaction": "N_O(+3) + Sr_La(-1) → N_O–Sr_La(+2)", "binding_eV": {"HSE06": 0.73, "PBE0": 0.75, "r2SCAN": 0.83, "r2SCAN_in_the_large_cell": 0.78}}, {"reaction": "N_O(+2) + Sr_La(-1) → N_O–Sr_La(+1)", "binding_eV": {"HSE06": 0.46, "PBE0": 0.47, "r2SCAN": 0.43, "r2SCAN_in_the_large_cell": 0.48}}, {"reaction": "N_O(0) + Sr_La(-1) → N_O–Sr_La(-1)", "binding_eV": {"HSE06": -0.01, "PBE0": -0.01, "r2SCAN": -0.01, "r2SCAN_in_the_large_cell": -0.01}}, {"reaction": "N_O(-1) + Sr_La(-1) → N_O–Sr_La(-2)", "binding_eV": {"HSE06": -0.23, "PBE0": -0.22, "r2SCAN": -0.24, "r2SCAN_in_the_large_cell": -0.24}}], "by_fermi_level_in_HSE06": [{"fermi_level": "the host's own trapped hole's", "reaction": "N_O(+7) + Sr_La(+1) + 2 e⁻ → N_O–Sr_La(+6)", "doubt": "Undecided, since in HSE06 it would move by -1.3 eV with the rearranged states that aren't counted.", "binding_eV": {"HSE06": 0.71}}, {"fermi_level": "mid-gap", "reaction": "N_O(-1) + Sr_La(-1) → N_O–Sr_La(-2)", "binding_eV": {"HSE06": -0.23}}, {"fermi_level": "the conduction band's bottom", "reaction": "N_O(-1) + Sr_La(-1) → N_O–Sr_La(-2)", "binding_eV": {"HSE06": -0.23}}], "between_neutral_defects_in_HSE06": {"binding_eV": {"HSE06": 1.46}, "with_their_carriers_in_the_crystal": []}, "further_apart_in_r2SCAN": {"charge": -2, "about": "Some pairings beyond nearest neighbours, on the nearest pair's kinds of site, each relaxed once at its spin, with no search. A negative energy means that it's bound more strongly.", "pairings": [{"sites_apart_Å": 4.79, "energy_above_the_nearest_pair_eV": {"r2SCAN": -0.12}}, {"sites_apart_Å": 5.15, "energy_above_the_nearest_pair_eV": {"r2SCAN": -0.13}}, {"sites_apart_Å": 5.15, "energy_above_the_nearest_pair_eV": {"r2SCAN": -0.12}}]}}, "stable_charges_in_HSE06": [6, 4, 3, 2, 1, -1, -2], "charge_transition_levels": [{"transition": "(+6/+4)", "above_valence_band_eV": {"HSE06": 0.49, "PBE0": 0.86, "r2SCAN": -0.32, "r2SCAN_in_the_large_cell": -0.2}, "below_conduction_band_in_HSE06_eV": 4.81}, {"transition": "(+4/+3)", "above_valence_band_eV": {"HSE06": 1.48, "PBE0": 1.85, "r2SCAN": 0.72, "r2SCAN_in_the_large_cell": 0.65}, "below_conduction_band_in_HSE06_eV": 3.82}, {"transition": "(+3/+2)", "above_valence_band_eV": {"HSE06": 1.83, "PBE0": 2.21, "r2SCAN": 0.95, "r2SCAN_in_the_large_cell": 1.05}, "below_conduction_band_in_HSE06_eV": 3.48}, {"transition": "(+2/+1)", "above_valence_band_eV": {"HSE06": 1.88, "PBE0": 2.25, "r2SCAN": 1.25, "r2SCAN_in_the_large_cell": 1.23}, "below_conduction_band_in_HSE06_eV": 3.43}, {"transition": "(+1/-1)", "above_valence_band_eV": {"HSE06": 2.16, "PBE0": 2.54, "r2SCAN": 1.32, "r2SCAN_in_the_large_cell": 1.33}, "below_conduction_band_in_HSE06_eV": 3.14}, {"transition": "(-1/-2)", "above_valence_band_eV": {"HSE06": 2.52, "PBE0": 2.92, "r2SCAN": 1.8, "r2SCAN_in_the_large_cell": 1.81}, "below_conduction_band_in_HSE06_eV": 2.78}], "levels_of_metastable_charges_between": [{"transition": "(+6/+5)", "above_valence_band_eV": {"HSE06": 0.7, "r2SCAN": -0.02}, "below_conduction_band_in_HSE06_eV": 4.6}, {"transition": "(+5/+4)", "above_valence_band_eV": {"HSE06": 0.29, "r2SCAN": -0.61}, "below_conduction_band_in_HSE06_eV": 5.02}, {"transition": "(+1/0)", "above_valence_band_eV": {"HSE06": 2.36, "r2SCAN": 1.59}, "below_conduction_band_in_HSE06_eV": 2.94}, {"transition": "(0/-1)", "above_valence_band_eV": {"HSE06": 1.96, "r2SCAN": 1.05}, "below_conduction_band_in_HSE06_eV": 3.34}], "parts_alone": {"N_O": {"stable_charges_in_HSE06": [7, 5, 4, 2, 0, -1], "charge_transition_levels": [{"transition": "(+7/+5)", "above_valence_band_eV": {"HSE06": 0.6, "PBE0": 0.96, "r2SCAN": -0.38, "r2SCAN_in_the_large_cell": -0.58}, "below_conduction_band_in_HSE06_eV": 4.71}, {"transition": "(+5/+4)", "above_valence_band_eV": {"HSE06": 1.08, "PBE0": 1.44, "r2SCAN": 0.3, "r2SCAN_in_the_large_cell": 0.41}, "below_conduction_band_in_HSE06_eV": 4.23}, {"transition": "(+4/+2)", "above_valence_band_eV": {"HSE06": 1.66, "PBE0": 2.04, "r2SCAN": 0.88, "r2SCAN_in_the_large_cell": 0.85}, "below_conduction_band_in_HSE06_eV": 3.64}, {"transition": "(+2/0)", "above_valence_band_eV": {"HSE06": 1.93, "PBE0": 2.3, "r2SCAN": 1.1, "r2SCAN_in_the_large_cell": 1.09}, "below_conduction_band_in_HSE06_eV": 3.38}, {"transition": "(0/-1)", "above_valence_band_eV": {"HSE06": 2.31, "PBE0": 2.71, "r2SCAN": 1.57, "r2SCAN_in_the_large_cell": 1.58}, "below_conduction_band_in_HSE06_eV": 3.0}], "levels_of_metastable_charges_between": [{"transition": "(+7/+6)", "above_valence_band_eV": {"HSE06": 0.89, "PBE0": 1.26}, "below_conduction_band_in_HSE06_eV": 4.42}, {"transition": "(+6/+5)", "above_valence_band_eV": {"HSE06": 0.31, "PBE0": 0.66}, "below_conduction_band_in_HSE06_eV": 5.0}, {"transition": "(+4/+3)", "above_valence_band_eV": {"HSE06": 1.72, "PBE0": 2.1, "r2SCAN": 0.91, "r2SCAN_in_the_large_cell": 0.77}, "below_conduction_band_in_HSE06_eV": 3.58}, {"transition": "(+3/+2)", "above_valence_band_eV": {"HSE06": 1.6, "PBE0": 1.98, "r2SCAN": 0.84, "r2SCAN_in_the_large_cell": 0.92}, "below_conduction_band_in_HSE06_eV": 3.7}, {"transition": "(+2/+1)", "above_valence_band_eV": {"HSE06": 2.08, "PBE0": 2.47, "r2SCAN": 1.34, "r2SCAN_in_the_large_cell": 1.29}, "below_conduction_band_in_HSE06_eV": 3.22}, {"transition": "(+1/0)", "above_valence_band_eV": {"HSE06": 1.77, "PBE0": 2.13, "r2SCAN": 0.86, "r2SCAN_in_the_large_cell": 0.89}, "below_conduction_band_in_HSE06_eV": 3.54}]}, "Sr_La": {"stable_charges_in_HSE06": [1, 0, -1], "charge_transition_levels": [{"transition": "(+1/0)", "above_valence_band_eV": {"HSE06": 0.41, "PBE0": 0.78}, "below_conduction_band_in_HSE06_eV": 4.9}, {"transition": "(0/-1)", "above_valence_band_eV": {"HSE06": 0.49, "PBE0": 0.87}, "below_conduction_band_in_HSE06_eV": 4.81}]}}, "states": [{"method": "HSE06", "charge": 6, "stable_for_fermi_levels_eV": [0.0, 0.49], "net_spin_μB": 0, "structure": "One N lies between the sites, with 3 O at 1.24 Å, 1 Sr at 2.65 Å and 2 La at 3.02 to 3.03 Å. One Sr lies between the sites, with 6 O at 2.38 to 2.55 Å, 1 N at 2.65 Å and 3 La at 3.17 to 3.18 Å. A 7-fold site of La is empty, 1.67 Å from the N and 1.02 Å from the Sr. A 4-fold site of O is empty, 3.08 Å from the N and 2.79 Å from the Sr. The two empty sites are 2.37 Å apart. Those two atoms are 2.65 Å apart. Of the host's other atoms, these have drawn apart: La–O from 2.37 to 3.28 Å and O–La from 2.37 to 3.32 Å.", "energy_eV": {"HSE06": 2888.248}, "of_which_Kumagai_Oba_correction_eV": 1.772, "nearest_atoms": ["N -0.93 -0.57 -1.24", "Sr -0.33 -0.16 1.31", "O -0.31 -0.21 -2.25", "O -0.68 -1.66 -0.73", "O -1.77 0.20 -0.75", "O -0.30 2.19 1.63", "O 1.73 -1.31 1.65", "O -2.43 -1.36 1.88", "O -0.33 -0.19 3.81", "La 3.69 -0.28 0.37", "La 1.59 3.34 0.37", "O 1.62 2.98 -2.01", "O 3.40 -0.09 -2.01", "O 3.33 1.90 1.66", "La 1.78 1.02 -3.23", "La -0.34 -2.72 -3.27", "La -2.51 1.04 -3.26", "La 1.75 0.96 3.42", "La -2.45 0.91 3.42", "La -0.40 -2.58 3.38", "O -2.29 -1.33 -4.27", "O -2.20 -3.60 -2.14", "O -4.21 -0.12 -2.12", "La -2.42 -3.68 0.32", "La -4.38 -0.27 0.33"]}, {"method": "HSE06", "charge": 5, "stable_for_fermi_levels_eV": null, "net_spin_μB": 1, "structure": "One N lies between the sites, with 3 O at 1.31 to 1.32 Å, 1 Sr at 2.63 Å and 2 La at 2.81 to 2.83 Å. One Sr lies 0.90 Å from a 7-fold site of La, with 6 O at 2.41 to 2.62 Å, 1 N at 2.63 Å and 1 La at 3.22 Å. A 4-fold site of O is empty, 3.30 Å from the N and 2.70 Å from the Sr. Those two atoms are 2.63 Å apart. Of the host's other atoms, these have drawn apart: La–O from 2.37 to 3.21 Å and O–La from 2.37 to 3.27 Å. Its largest moments, in μB, are 0.45 on N, 0.17 on O, 0.17 on O and 0.16 on O.", "energy_eV": {"HSE06": 2888.949}, "of_which_Kumagai_Oba_correction_eV": 1.083}, {"method": "HSE06", "charge": 4, "stable_for_fermi_levels_eV": [0.49, 1.48], "net_spin_μB": 0, "structure": "One O lies between the sites, with 1 N at 1.24 Å, 1 O at 2.11 Å, 1 Sr at 2.50 Å and 2 La at 2.62 to 3.02 Å. One O lies between the sites, with 1 N at 1.24 Å, 1 O at 2.11 Å, 1 Sr at 2.50 Å and 2 La at 2.62 to 3.02 Å. One N lies 0.96 Å from a 4-fold site of O, with 2 O at 1.24 Å, 1 Sr at 2.78 Å and 2 La at 2.80 Å. One Sr lies 0.82 Å from a 7-fold site of La, with 7 O at 2.43 to 2.74 Å, 1 N at 2.78 Å and 1 La at 3.19 Å. A 4-fold site of O is empty, 1.09 Å from the O, 3.09 Å from the O and 2.32 Å from the N. A 4-fold site of O is empty, 3.07 Å from the O, 1.08 Å from the O and 2.32 Å from the N. The two empty sites are 3.94 Å apart.", "energy_eV": {"HSE06": 2889.238}, "of_which_Kumagai_Oba_correction_eV": 0.606, "nearest_atoms": ["O -0.41 -0.98 -0.39", "O 0.63 0.86 -0.40", "N -0.02 0.01 -1.03", "Sr -0.87 0.49 1.57", "O -2.53 1.45 0.07", "O -0.57 2.82 2.26", "La 3.34 0.32 0.82", "O -2.73 -0.93 2.29", "La 1.40 -3.06 0.82", "La 1.30 3.90 0.83", "La -2.73 -3.10 0.84", "La -0.66 -2.10 -2.74", "La 1.49 1.62 -2.75", "O 1.42 -0.75 2.27", "O -0.65 -3.80 2.09", "O -0.71 0.38 4.30", "O -2.48 -3.01 -1.58", "O 2.99 2.48 2.08", "O 1.35 3.66 -1.60", "O 3.20 0.47 -1.61", "O 1.21 -3.01 -1.61", "O 1.29 -0.74 -3.78", "La -2.76 1.54 3.92", "La 1.36 1.51 3.84", "La -2.69 1.53 -2.34", "La -0.70 -1.97 3.85"], "next_state_found": {"method": "HSE06", "higher_by_eV": {"HSE06": 0.33}, "net_spin_μB": 0, "structure": "One N lies 0.90 Å from a 4-fold site of O, with 2 O at 1.24 to 1.25 Å, 1 Sr at 2.70 Å and 3 La at 2.81 to 3.31 Å. One Sr lies 0.47 Å from a 7-fold site of La, with 6 O at 2.43 to 2.78 Å and 1 N at 2.70 Å. One O lies between the sites, with 1 N at 1.25 Å, 1 O at 2.11 Å and 3 La at 2.55 to 3.10 Å. One O lies between the sites, with 1 N at 1.24 Å, 1 O at 2.11 Å, 1 Sr at 2.55 Å and 2 La at 2.56 to 3.04 Å. A 4-fold site of O is empty, 2.33 Å from the N, 2.88 Å from the Sr and 3.06 Å from the O. A 4-fold site of O is empty, 2.41 Å from the N, 5.03 Å from the Sr and 1.18 Å from the O. The two empty sites are 3.94 Å apart. Of the host's other atoms, these have drawn together: O–La from 3.67 to 2.66 Å."}}, {"method": "HSE06", "charge": 3, "stable_for_fermi_levels_eV": [1.48, 1.83], "net_spin_μB": 1, "structure": "One N lies 0.98 Å from a 4-fold site of O, with 2 O at 1.34 Å, 1 Sr at 2.65 Å and 3 La at 2.68 to 3.29 Å. One Sr lies 0.73 Å from a 7-fold site of La, with 7 O at 2.42 to 2.86 Å and 1 N at 2.65 Å. Those two atoms are 2.65 Å apart. Of the host's other atoms, these have drawn apart: O–La from 2.37 to 3.29 Å and O–La from 2.37 to 3.27 Å. Its largest moments, in μB, are 0.58 on N, 0.19 on O and 0.19 on O.", "energy_eV": {"HSE06": 2890.722}, "of_which_Kumagai_Oba_correction_eV": 0.334, "nearest_atoms": ["N 0.42 -0.24 -1.23", "Sr -0.42 0.24 1.23", "O 1.21 0.60 -0.55", "O 0.11 -1.35 -0.54", "O -2.16 1.24 -0.12", "O -0.14 2.58 2.03", "O -2.31 -1.16 2.06", "La -0.18 -2.28 -2.86", "La 1.89 1.30 -2.87", "O 1.91 -1.03 2.12", "O -0.27 0.12 4.09", "O 1.74 -1.00 -4.08", "La -2.30 1.28 3.67", "La -2.20 1.26 -2.52", "O 3.72 0.16 -1.91", "O 1.73 -3.30 -1.90", "La 1.80 1.25 3.61", "La -0.24 -2.21 3.61", "O -0.20 2.16 -3.95", "O -1.99 -0.95 -3.94", "La -2.15 3.51 0.53", "La 3.74 0.07 0.54", "La 1.82 -3.27 0.54", "La -4.13 0.10 0.53"], "next_state_found": {"method": "HSE06", "higher_by_eV": {"HSE06": 0.07}, "net_spin_μB": 1, "structure": "One N lies between the sites, with 2 O at 1.34 to 1.36 Å, 1 Sr at 2.52 Å and 3 La at 2.71 to 3.16 Å. One Sr lies 0.61 Å from a 7-fold site of La, with 7 O at 2.38 to 3.03 Å and 1 N at 2.52 Å. A 4-fold site of O is empty, 2.38 Å from the N and 2.70 Å from the Sr. Those two atoms are 2.52 Å apart. Its largest moments, in μB, are 0.57 on N, 0.21 on O and 0.15 on O."}}, {"method": "HSE06", "charge": 2, "stable_for_fermi_levels_eV": [1.83, 1.88], "net_spin_μB": 2, "structure": "One O lies between the sites, with 1 N at 1.24 Å, 1 Sr at 2.45 Å, 2 La at 2.54 to 2.66 Å and 5 O at 3.08 to 3.27 Å. One N lies on a 6-fold site of O, with 1 O at 1.24 Å, 5 La at 2.75 to 3.08 Å and 1 Sr at 3.06 Å. One Sr lies 0.34 Å from a 7-fold site of La, with 6 O at 2.31 to 2.82 Å and 1 N at 3.06 Å. A 4-fold site of O is empty, 2.12 Å from the O, 3.32 Å from the N and 2.67 Å from the Sr. Its largest moments, in μB, are 1.26 on N and 0.55 on O.", "energy_eV": {"HSE06": 2892.553}, "of_which_Kumagai_Oba_correction_eV": 0.191, "nearest_atoms": ["O 0.39 -0.40 0.47", "N 1.34 0.10 1.10", "Sr -0.94 1.44 -0.46", "O -2.92 2.39 -1.15", "O 1.24 2.28 -1.10", "O -0.84 1.03 -2.87", "La -2.87 -2.33 -0.35", "La 1.34 -2.57 -0.44", "O -0.79 3.51 1.09", "O -2.58 -2.17 -2.71", "La -0.92 -1.22 2.64", "O 1.04 -2.26 -2.76", "La -0.80 -1.12 -3.82", "La 3.24 1.20 -0.55", "La 3.25 -1.16 2.66", "La 1.18 2.40 2.64", "O -2.76 -0.15 0.99", "O -0.76 -3.23 0.83", "O 3.09 1.11 3.24", "O 3.12 -1.13 -1.06", "O -0.75 1.09 3.14", "O 1.19 -2.24 3.15", "La -2.73 2.30 2.55", "La -2.79 4.60 -0.49", "La -2.78 2.27 -3.55", "La 1.17 4.54 -0.48"], "next_state_found": {"method": "HSE06", "higher_by_eV": {"HSE06": 0.03}, "net_spin_μB": 2, "structure": "One N lies 0.70 Å from a 4-fold site of O, with 1 O at 1.25 Å, 3 La at 2.58 to 2.86 Å and 1 Sr at 2.63 Å. One Sr lies 0.57 Å from a 7-fold site of La, with 7 O at 2.46 to 3.06 Å and 1 N at 2.63 Å. Those two atoms are 2.63 Å apart. Of the host's other atoms, these have drawn together: La–O from 3.67 to 3.07 Å. Its largest moments, in μB, are 1.26 on N and 0.57 on O."}}, {"method": "HSE06", "charge": 1, "stable_for_fermi_levels_eV": [1.88, 2.16], "net_spin_μB": 1, "structure": "One O lies between the sites, with 1 N at 1.36 Å, 1 Sr at 2.38 Å and 2 La at 2.38 to 2.56 Å. One N lies on a 6-fold site of O, with 1 O at 1.36 Å, 5 La at 2.70 to 2.97 Å and 1 Sr at 3.00 Å. One Sr lies 0.31 Å from a 7-fold site of La, with 6 O at 2.35 to 2.95 Å and 1 N at 3.00 Å. A 4-fold site of O is empty, 1.90 Å from the O, 3.16 Å from the N and 2.66 Å from the Sr. Its largest moments, in μB, are 0.69 on N and 0.23 on O.", "energy_eV": {"HSE06": 2894.429}, "of_which_Kumagai_Oba_correction_eV": 0.021, "nearest_atoms": ["O 0.23 -0.46 0.43", "N 1.35 0.01 1.03", "Sr -0.83 1.51 -0.38", "O -2.86 2.46 -1.10", "La 1.44 -2.35 -0.35", "O 1.30 2.41 -1.08", "O -0.77 1.12 -2.83", "La -2.83 -2.25 -0.30", "La -0.86 -1.12 2.66", "O -0.75 3.61 1.11", "O -2.53 -2.08 -2.67", "La -0.73 -1.03 -3.77", "O 1.10 -2.14 -2.72", "La 3.23 1.22 -0.49", "La 3.24 -1.08 2.65", "La 1.21 2.41 2.62", "O -2.86 -0.06 1.07", "O -0.83 -3.31 0.98", "O 3.14 1.20 3.25", "O 3.26 -1.08 -1.14", "O 1.20 -2.19 3.21", "O -0.76 1.19 3.19", "La -2.73 2.38 2.60", "La -2.72 4.68 -0.45", "La -2.71 2.34 -3.49", "La 1.22 4.64 -0.45"], "next_state_found": {"method": "HSE06", "higher_by_eV": {"HSE06": 0.03}, "net_spin_μB": 1, "structure": "One Sr lies on a 7-fold site of La, with 6 O at 2.43 to 2.72 Å. One N lies on a 6-fold site of O, with 1 O at 1.36 Å and 6 La at 2.72 to 2.95 Å. One O lies between the sites, with 1 N at 1.36 Å, 3 La at 2.38 to 2.58 Å and 2 O at 3.05 to 3.07 Å. A 4-fold site of O is empty, 2.67 Å from the Sr, 3.08 Å from the N and 1.81 Å from the O. Its largest moments, in μB, are 0.71 on N and 0.21 on O."}}, {"method": "HSE06", "charge": 0, "stable_for_fermi_levels_eV": null, "net_spin_μB": 0, "structure": "One O lies between the sites, with 1 N at 1.51 Å, 2 La at 2.31 to 2.43 Å and 1 Sr at 2.34 Å. One N lies on a 6-fold site of O, with 1 O at 1.51 Å, 5 La at 2.61 to 2.82 Å and 1 Sr at 3.00 Å. One Sr lies on a 7-fold site of La, with 6 O at 2.34 to 3.00 Å and 1 N at 3.00 Å. A 4-fold site of O is empty, 1.73 Å from the O, 3.17 Å from the N and 2.63 Å from the Sr.", "energy_eV": {"HSE06": 2896.791}, "of_which_Kumagai_Oba_correction_eV": 0}, {"method": "HSE06", "charge": -1, "stable_for_fermi_levels_eV": [2.16, 2.52], "net_spin_μB": 1, "structure": "One N lies on a 6-fold site of O, with 5 La at 2.66 to 2.78 Å, 1 Sr at 2.83 Å and 6 O at 3.09 to 3.22 Å. One Sr lies on a 7-fold site of La, with 6 O at 2.42 to 2.85 Å and 1 N at 2.83 Å. Those two atoms are 2.83 Å apart. Its largest moments, in μB, are 0.90 on N.", "energy_eV": {"HSE06": 2898.754}, "of_which_Kumagai_Oba_correction_eV": 0.114, "nearest_atoms": ["N 1.03 -0.59 0.77", "Sr -1.03 0.59 -0.77", "O -3.04 1.75 -1.44", "O 1.02 1.74 -1.45", "O -0.99 -1.76 -1.45", "O -1.01 0.58 -3.34", "La 2.94 -1.70 2.26", "La 2.94 0.59 -0.80", "La 0.97 -2.85 -0.80", "La -1.04 -1.69 2.25", "La 0.95 1.76 2.25", "O -3.06 -0.62 0.81", "O -1.00 2.97 0.81", "O 2.92 0.59 2.92", "O 0.95 -2.82 2.93", "O 2.94 -1.70 -1.47", "O -1.02 0.60 2.91", "La -2.98 1.72 2.25"]}, {"method": "HSE06", "charge": -2, "stable_for_fermi_levels_eV": [2.52, 5.31], "net_spin_μB": 0, "structure": "One N lies on a 6-fold site of O, with 5 La at 2.50 to 2.73 Å, 1 Sr at 2.88 Å and 4 O at 3.10 to 3.21 Å. One Sr lies on a 7-fold site of La, with 6 O at 2.45 to 2.87 Å and 1 N at 2.88 Å. Those two atoms are 2.88 Å apart.", "energy_eV": {"HSE06": 2901.277}, "of_which_Kumagai_Oba_correction_eV": 0.362, "nearest_atoms": ["N 1.02 -0.59 0.82", "Sr -1.02 0.59 -0.82", "O 0.99 1.79 -1.52", "O -1.06 -1.76 -1.52", "O -3.06 1.77 -1.50", "La 2.83 -1.64 2.20", "O -1.03 0.59 -3.41", "La -0.97 -1.63 2.18", "La 0.94 1.67 2.18", "La 2.85 0.57 -0.81", "La 0.93 -2.77 -0.81", "O -3.13 -0.57 0.73", "O -1.07 3.01 0.73", "O 2.95 0.63 2.92", "O 0.92 -2.87 2.93", "O -1.07 0.63 2.87", "O 2.93 -1.70 -1.51", "La -3.02 1.75 2.20"], "next_state_found": {"method": "HSE06", "higher_by_eV": {"HSE06": 0.08}, "net_spin_μB": 0, "structure": "One N lies on a 4-fold site of O, with 3 La at 2.28 to 2.33 Å, 1 Sr at 2.45 Å and 2 O at 2.95 Å. One Sr lies on a 7-fold site of La, with 6 O at 2.44 to 2.92 Å and 1 N at 2.45 Å. Those two atoms are 2.45 Å apart."}}], "search": {"charges_tried": [-8, -7, -6, -5, -4, -3, -2, -1, 0, 1, 2, 3, 4, 5, 6, 7, 8], "r2SCAN_relaxations_in_the_small_cell": 945, "r2SCAN_relaxations_in_the_main_cell": 96, "HSE06_relaxations": 43}, "host_crystal": {"lattice": "relaxed in r²SCAN", "primitive_cell_Å": ["3.9357 0.0000 0.0000", "-1.9679 3.4085 0.0000", "0.0000 0.0000 6.1240"], "atoms_Å": ["La 0.0000 2.2723 1.5072", "La 1.9679 1.1362 4.6168", "O 0.0000 0.0000 0.0000", "O 0.0000 2.2723 3.9570", "O 1.9679 1.1362 2.1670"], "static_permittivity_in_r2SCAN_xx_yy_zz": [25.8, 25.8, 26.6], "supercells": {"small": {"atoms": 70, "nearest_image_Å": 10.4}, "main": {"atoms": 120, "nearest_image_Å": 13.6, "matrix": [[2, 4, 0], [2, -2, 0], [-1, -2, -2]], "k_point": [0.397, -0.188, -0.208]}, "large": {"atoms": 240, "nearest_image_Å": 17}}}, "notes_on_the_results": {"notes_with_values_in_HSE06_unless_they_name_another_method": ["N_O–Sr_La(+6) moves, in r²SCAN, by -0.27 eV in the large cell, so its energy isn't converged with the size.", "N_O–Sr_La(+6) fits a point charge poorly, so its correction may be off by 0.3 eV, by a rough estimate.", "N_O–Sr_La(+4) has more of the host's atoms off their sites than at -2, so its further carriers may be held by the rearranged host as much as by the defect.", "N_O–Sr_La(+4) fits a point charge poorly, so its correction may be off by 0.2 eV, by a rough estimate.", "N_O–Sr_La(+2) has more of the host's atoms off their sites than at -2, so its further carriers may be held by the rearranged host as much as by the defect.", "N_O–Sr_La(+1) has more of the host's atoms off their sites than at -2, so its further carriers may be held by the rearranged host as much as by the defect.", "N_O–Sr_La(0) has more of the host's atoms off their sites than at -2, so its further carriers may be held by the rearranged host as much as by the defect.", "As the cell gives it, N_O–Sr_La would also take the charge -3 within 0.5 eV of the conduction band. That isn't counted, as those electrons may be the host's own, and so may those of any level as near to that band.", "N_O(+7) has more of the host's atoms off their sites than at -1, so its further carriers may be held by the rearranged host as much as by the defect.", "N_O(+7) moves, in r²SCAN, by +0.36 eV in the large cell, so its energy isn't converged with the size.", "N_O(+7) fits a point charge poorly, so its correction may be off by 0.3 eV, by a rough estimate.", "N_O(+5) has more of the host's atoms off their sites than at -1, so its further carriers may be held by the rearranged host as much as by the defect.", "N_O(+5) fits a point charge poorly, so its correction may be off by 0.2 eV, by a rough estimate.", "N_O(+4) fits a point charge poorly, so its correction may be off by 0.2 eV, by a rough estimate.", "N_O(+3) has more of the host's atoms off their sites than at -1, so its further carriers may be held by the rearranged host as much as by the defect.", "N_O(+2) has more of the host's atoms off their sites than at -1, so its further carriers may be held by the rearranged host as much as by the defect.", "As the cell gives it, N_O would also take the charge -2 and -3 within 0.5 eV of the conduction band. That isn't counted, as those electrons may be the host's own, and so may those of any level as near to that band.", "In HSE06 with r²SCAN's changes in the large cell added, N_O(+3) would be stable from 1.58 to 1.69 eV, so the skipping of that charge may come from the cell's size.", "As the cell gives it, Sr_La would also take the charge -2 within 0.5 eV of the conduction band. That isn't counted, as those electrons may be the host's own, and so may those of any level as near to that band.", "Sr_La(-4) has a state in which atoms of the host have left their sites to take the further electrons, which isn't counted. It would lie under the more positive charges for a Fermi level above 5.25 eV.", "Sr_La(+1) has a state in which atoms of the host have joined or left their sites to take the further holes, which isn't counted. It would lie under the less positive charges for a Fermi level below 1.02 eV. The state that is given lies 1.15 eV above it.", "Sr_La(+2) has a state in which atoms of the host have joined or left their sites to take the further holes, which isn't counted. It would lie under the less positive charges for a Fermi level below 0.83 eV.", "In HSE06 the host traps a hole by itself, 0.28 eV from the band's edge, so a further one that a defect holds no more than 0.05 eV deeper isn't counted."]}, "run_times": ["search of many r²SCAN relaxations, four at a time, in the small cell, 19 runs (70 atoms): 1,009 to 3,444 s each on 16 vCPUs (AMD EPYC).", "r²SCAN relaxation, in the main cell, 100 runs: 55 to 714 s each on 8 vCPUs (AMD EPYC, Intel Xeon).", "HSE06 band edges, in the primitive cell (5 atoms): 10 s on 32 vCPUs (AMD EPYC).", "r²SCAN band edges, in the primitive cell, 2 runs (5 atoms): 4 to 11 s each on 32 vCPUs (AMD EPYC).", "HSE06 relaxation, in the main cell, 44 runs: 6 to 31 s each on one H100.", "r²SCAN relaxation, in the large cell, 11 runs: 5 to 13 s each on one H100.", "PBE0 relaxation, in the main cell, 12 runs: 5 to 12 s each on one H100.", "PBE0 band edges, in the primitive cell (5 atoms): 8 s on 32 vCPUs (AMD EPYC)."]}